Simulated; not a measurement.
{"formula": "CaZrB4", "space_group": "P6/mmm", "property": "optical response and colour of a metal", "method": {"name": "r²SCAN", "program": "dft", "known_error": "In our tests on 21 metals, its reflectance near 633 nm missed the measured one by 4 percentage points in the median, but by 19 to 28 in copper, TiN and AuAl₂, and in an earlier test by 38 in VN."}, "notes": ["The spectrum is that of independent particles, without local fields or spin–orbit coupling. The free electrons' damping isn't calculated, but taken as 0.1 eV. The transitions between bands are smeared by 0.1 eV, and their lifetimes, which would smooth peaks and dips, are left out.", "A reflectance is a flat surface's at normal incidence, and the colour is that of its mirror reflection in daylight. They and ε are means over polarisations. The film is free-standing and has that mean ε, and the sunlight is AM1.5G. The sphere is far smaller than the wavelength, and a value for a range is a mean over photon energy. The dip is the lowest clear local minimum from 390 to 750 nm, and its place is only rough.", "The lowest plasmon is taken as the first energy at which ε₁ rises through zero with an ε₂ under 2, or under 5 if that zero is sharp. The strongest peak of energy loss can lie far higher. Over 8 eV ε₁ often grazes zero, so the plasmon can be many eV wide, and another zero could have counted. Its energy hasn't been tested against measurement."], "structure": {"cell": {"a": 3.2, "c": 7.59}, "sites": [["Ca", "1a", 0, 0, 0], ["Zr", "1b", 0, 0, 0.5], ["B", "4h", "1/3", "2/3", 0.2711]], "relaxed_in": "r²SCAN", "starting_structure": "a calculated one from the Open Quantum Materials Database"}, "values": {"unscreened_plasma_energy_of_free_electrons_eV": 4.31, "least_unscreened_plasma_energy_over_polarisations_eV": 3.7, "polarisation_of_plasmon_and_onset": "across c", "lowest_plasmon_eV": 18.7, "interband_onset_eV": 0.31, "reflectance_percent": {"450 nm": 41, "550 nm": 41, "633 nm": 33, "650 nm": 32}, "permittivity_at_633_nm": {"ε1": 6.8, "ε2": 8.7}, "dip_in_reflectance": {"wavelength_nm": 660, "reflectance_percent": 32}, "interband_ε2": {"0.5 eV": 2.8, "0.75 eV": 6.1, "1 eV": 8.5, "1.25 eV": 14, "1.5 eV": 13, "2 eV": 9.0, "3 eV": 11, "5 eV": 9.9}, "colour_CIELAB": {"L*": 69, "a*": -5, "b*": -3, "C*": 6}, "sunlight_absorbed_by_an_opaque_piece_percent": 56, "daylight_through_a_10_nm_film_percent": 36, "width_of_hyperbolic_range_eV": 0.0, "absorption_of_a_small_sphere_in_water_um2_per_um3": {"400 to 700 nm": 14, "700 to 1350 nm": 8.2}, "mean_interband_ε2_from_800_to_2500_nm": 9.4}, "ground_state": {"method": "r²SCAN", "program": "dft", "energy_above_hull_meV_per_atom": 83, "magnetic_order": "none"}, "notes_on_the_results": {"notes": ["The free electrons' plasma energy is 4.31 eV (4.6 across c and 3.7 along c). The plasmon is given for light polarised across c, where the crystal conducts best. That polarisation's ε₁ first rises through zero at 1.02 eV, but with an ε₂ of 15 that is too damped to count as a plasmon. The lowest zero that is sharp, or has little loss, is the plasmon at 18.70 eV. By axis, the lowest plasmons are: none under 8 eV (a zero at 1.02 eV is too damped) across c and 0.86 eV along c.", "Up to 8 eV, the mean ε₂ of the transitions between bands has local peaks of 14 at 1.3 eV, 12 at 2.3 eV, 9.7 at 5.0 eV and 8.0 at 7.0 eV. For light polarised across c, the ε₂ of the transitions between bands first reaches 1 at 0.31 eV. A clear window, in which it stays under 1 just above the plasmon, is looked for only where the plasmon lies under 5 eV.", "At 633 nm, by axis, ε is 7.4 + 11i across c and 5.6 + 3.9i along c. Depending on the polarisation, it reflects 38% across c and 22% along c, a contrast of 16 points.", "Between 0.5 and 5 eV, a small sphere of it in water absorbs with its most prominent peak at 0.81 eV, where its cross-section for each volume is 14 μm² per μm³ and ε is −3.0 + 2.8i for the polarisation that absorbs most. By 5 eV that cross-section has risen further, to 42. The sphere's plasmon needs ε₁ near −3.5 and a small ε₂.", "From 0.87 eV to 1.01 eV, ε₁ is negative for one polarisation and positive for another, and that is the widest of several such stretches. But to count as hyperbolic it has to be larger in size than ε₂ in both, and no such range is 0.05 eV wide. Within that stretch it comes nearest at 0.88 eV, where ε is −5.4 + 14i across c and 1.0 + 2.3i along c."]}, "run_times": {"this_property": ["r²SCAN single point with independent-particle optics (6 atoms, 1,176 k-points, 51 bands, k·p interpolation between the k-points): 17 s on 4 vCPUs (AMD EPYC)."]}}